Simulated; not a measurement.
{"formula": "Al2O3", "space_group": "R-3c", "property": "the electronic and static permittivities, Born charges and optical vibrations at Γ", "method": {"name": "the dielectric response, starting from the crystal as relaxed in LDA", "program": "our DFT code", "run_in": "LDA", "as_run": ["Our DFT code calculated the response to a field and the vibrations at Γ by perturbation theory in LDA, for the relaxed crystal."], "by_quantity": ["birefringence: LDA, of the electrons alone, at long wavelengths; in size", "refractive index: LDA, of the electrons alone, at long wavelengths"], "in_general": "Perturbation theory gives the electronic permittivity and, except in most magnets, the Born charges. Where it can't take the ground state's functional, another stands in. Harmonic vibrations give the ions' part. Against measurements, r²SCAN's electronic permittivity was typically 5% off (HSE06's 2%), at worst 31% high or 66% low, and the top frequency 3%. Across 120 crystals, r²SCAN's static permittivity was typically 4% off below 20, and 21% above. Our DFT code gives the electrons' response and force constants. A repeat uses VASP. Our own scripts take slopes where runs give only forces or Berry phases, impose symmetry and sum rules, find the modes, and apply Gonze and Lee's formulas."}, "notes": ["Our DFT code calculated the response to a field and the vibrations at Γ by perturbation theory in LDA, for the relaxed crystal."], "values": {"electronic_permittivity": 3.23, "static_permittivity": 10.0, "refractive_index": 1.798, "birefringence": 0.011, "lowest_optical_vibration_at_Γ_in_cm⁻¹": 310, "highest_vibration_at_Γ_without_the_longitudinal_shift_in_cm⁻¹": 750, "highest_vibration_at_Γ_with_the_longitudinal_shift_in_cm⁻¹": 898}, "structure": {"cell": {"a": 4.729, "c": 12.892}, "sites": [["Al", "12c", 0, 0, 0.148], ["O", "18e", 0.3059, 0, 0.25]], "relaxed_in": "LDA", "starting_structure": "a measured one from the Crystallography Open Database"}, "notes_on_the_results": {"notes": ["Electronic permittivity ε∞, with the ions held: 3.25 in the plane of a and b and 3.21 along c, with a mean of 3.23. Well below the gap and above the vibrations, the mean gives a refractive index of 1.798, and the birefringence is 0.011, with the lower index for a field along c.", "Born charges in e, as means over directions: Al +2.95, O −1.97 (principal values −2.23, −2.08 and −1.61).", "Static permittivity, with the ions free and the cell held: 9.37 in the plane of a and b and 11.3 along c, with a mean of 10.0. Of the 6.77 that the ions add to the mean, 2.07 comes from the vibration at 574 cm⁻¹ (kinetic energy 74% O and 26% Al), 2.04 from that at 396 cm⁻¹ (66% O and 34% Al) and 1.63 from that at 438 cm⁻¹ (61% O and 39% Al). The lowest vibration that adds 0.1 or more is at 388 cm⁻¹ (73% Al and 27% O), and adds 0.19. The polar vibrations' mean frequency, weighted by what each adds and taken over inverse squares, is 464 cm⁻¹.", "Optical vibrations at Γ, without the longitudinal shift, run from 310 to 750 cm⁻¹, and number 27. The lowest one's kinetic energy is 97% Al, and the highest one's 98% O. With the field that a long polar wave brings, the highest frequency in any direction is 898 cm⁻¹, and that vibration's kinetic energy is 54% O and 46% Al."]}, "run_times": {"this_calculation": ["Our DFT code, LDA DFPT Γ-point phonons, permittivity and Born charges with their ground state (10 atoms, 5×5×5 k-mesh, 6×6×6 k-mesh for the field's response in a reduced basis): 2.0 min on 4 vCPUs (Intel Xeon)."]}}